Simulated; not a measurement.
{"formula": "TeO2", "space_group": "P4_12_12", "property": "point defect", "of": {"defect": "Sn on Te's site"}, "method": {"name": "DD-RSH-CAM supercell at one k-point, with the atoms relaxed from where r²SCAN left them after a search in PBEsol, and corrected for its size, with r²SCAN's changes of energy in a larger supercell of 96 atoms", "program": "VASP 6.6.1, with our DFT code for the band gap and the permittivities, and pydefect 0.10.1 for the correction", "known_error": "This sort of defect wasn't checked systematically, but donors' levels deeper than 0.1 eV were 0.4 eV from measured ones on average, and anion vacancies' 0.2 eV; those tests had no larger supercell and no relaxation in the hybrid."}, "notes": ["Charges from 0 to −2 were calculated, in a supercell of 48 atoms whose images lie 9.7 Å apart. There, at one mean-value k-point, away from Γ, VASP relaxed eleven defect structures with PBEsol, and then, with r²SCAN, the best at each charge that the defect held. A relaxation stops, often at its first step in the second functional, once it is predicted to gain under 4 meV more in the first or 8 meV in the second, and that gain is counted. One that runs out of steps may have up to 50 meV left. The size correction (after Kumagai and Oba) uses a static permittivity of 20 to 24 by axis.", "Only the nearest neighbours are listed, so longer bonds may be left out.", "In our tests on nine oxides of Zn, Cd or main-group metals, DD-RSH-CAM's gap was always wider than the measured one, by 0.7 eV on average. So this gap may be too wide, and levels may lie nearer one edge or both than is given.", "The remaining notes are on the crystal's structure and ground state.", "The gap in r²SCAN is typically 20 to 30% too narrow, by our tests."], "caution": "Some of these results are doubtful; see the notes after them.", "values": {"host_band_gap_eV": 4.94, "stable_charges": [0, -2], "further_charges_may_be_stable": true, "transition_levels": [{"charges": "0/-2", "above_valence_band_eV": 2.76, "below_conduction_band_eV": 2.18}]}, "structure": {"cell": {"a": 4.845, "c": 7.704}, "sites": [["Te", "4a", 0.0299, 0.0299, 0], ["O", "8b", 0.1389, 0.262, 0.184]], "relaxed_in": "r²SCAN", "starting_structure": "a calculated one from the Materials Project"}, "ground_state": {"method": "r²SCAN", "program": "our DFT code", "energy_above_hull_meV_per_atom": 0, "magnetic_order": "none"}, "notes_on_the_results": {"notes": ["VASP then relaxed the perfect cell and three of the defect's structures in DD-RSH-CAM, on the same lattice. The perfect cell's atoms moved by up to 0.05 Å, which gained 0.69 eV, and the defect's structures were given the same moves beforehand. The valence-band top is the perfect cell's highest level, moved by r²SCAN's step from its k-point to the true top. The gap of 4.94 eV is DD-RSH-CAM's by our DFT code on r²SCAN's structure, plus the 0.03 eV by which relaxing widened it at the cell's k-point. These values leave out spin–orbit coupling, which narrows the ground state's gap by 0.09 eV. DD-RSH-CAM's share of exact exchange falls from 100% at short range to 20% at long range, which is the inverse of the crystal's electronic permittivity, and is half way between at 0.4 Å.", "With r²SCAN, VASP also relaxed the states that are stable or nearly so in a larger supercell, of 96 atoms whose images lie 12.4 Å apart, and corrected them likewise. That changed their energies by −0.08 eV at 0, +0.01 eV at −1 and +0.05 eV at −2. DD-RSH-CAM wasn't run in that cell, and its energies at those charges are given the same changes.", "As the Fermi level rises through the gap, the defect's charge goes from 0 to −2. (0/−2) lies 2.76 eV above the valence-band top and 2.18 eV below the conduction-band bottom. It takes more than one electron at once, but there the charge −1 lies 0.01 eV higher, so near that a negative U isn't shown. No positive state was found to be stable in the gap.", "Counting from the valence-band top, the study from r²SCAN's energies, in HSE06's gap of 4.2 eV, has (0/−1) at 2.31 eV; (−1/−2) at 2.37 eV. That puts (0/−1) 1.85 eV and (−1/−2) 1.78 eV below HSE06's conduction-band bottom.", "At a charge of −2, it has 4 O at 2.10 to 2.31 Å, where Te had 4 O at 1.85 to 2.10 Å. At a charge of 0, it has 5 O at 1.93 to 2.14 Å, where Te had 4 O at 1.85 to 2.10 Å, and lies 0.4 Å off the site.", "The defect's own relaxation in DD-RSH-CAM gained 0.12 eV at 0, 0.02 eV at −1 and 0.03 eV at −2.", "The following capture's numbers are only for information, and aren't settled, since one of its two states isn't counted as stable. At a charge of −2 the defect can capture a hole from the valence-band top, which frees 2.75 eV. The atoms then move, by 3.5 amu^½ Å in mass-weighted distance, and give 1.16 eV to phonons, so the emission peaks at 1.58 eV. Of that relaxation, 0.31 eV is the correction for the cell's size, mostly for the ions' polarisation beyond it. The motion and its forces are only those within the cell. By the forces that set off that motion, the phonons' mean energy is 57 meV, and so the Huang–Rhys factor is 20. That makes the band 0.61 eV wide at half its height in the cold, and 0.68 eV at 300 K. The two states' parabolas cross 0.54 eV up, which is the classical barrier to capture without light. Any error in DD-RSH-CAM's gap passes into these energies. This capture is at the level (−1/−2), 2.75 eV above the valence-band top and 2.19 eV below the conduction-band bottom. That isn't among the levels above, since the state at a charge of −1 misses being stable by 0.01 eV where it comes nearest. In that state, with one unpaired electron and 54% of the atoms' spin on one Sn, it has 4 O at 1.99 to 2.13 Å, where Te had 4 O at 1.85 to 2.10 Å.", "No run was made at a positive charge, since the search stops where PBEsol shows no level of the defect's own for more holes, so such a state isn't ruled out.", "Another form of this crystal is 1 meV per atom lower, so this one may be unstable to a distortion that this supercell can't hold.", "The remaining notes are on the crystal's structure and ground state.", "The crystal's relaxation began in space group P2_12_12_1 with 12 atoms in the primitive cell, and ended within 0.03 Å of the higher symmetry of space group P4_12_12."]}, "run_times": {"this_property": ["Our DFT code, r²SCAN DFPT permittivity and Born charges with their ground state (12 atoms, 75 k-points, further k-points of its own for the field's response): 7 s on 16 vCPUs (AMD EPYC).", "Our DFT code, RPA@r²SCAN dielectric matrix at one q-point with its ground state (12 atoms, 4 k-points, 754 empty bands, 150 eV screening cutoff): 18 s on 16 vCPUs (AMD EPYC).", "Our DFT code, DD-RSH-CAM single point (12 atoms, 32 k-points): 24 s on 16 vCPUs (AMD EPYC).", "Our DFT code, DD-RSH-CAM's screened stand-in single point with band energies (12 atoms, 32 k-points, bands at 3 k-points): 47 s on 16 vCPUs (AMD EPYC).", "Our DFT code, r²SCAN single point, 2 runs (12 atoms): 14 s (75 k-points) and 18 s (216 k-points) on 4 vCPUs (AMD EPYC).", "Our DFT code, HSE06 single point with band energies (12 atoms, 32 k-points, bands at 3 k-points): 34 s on 16 vCPUs (AMD EPYC).", "Our DFT code, r²SCAN single point with band energies (12 atoms, 96 k-points, bands at 4 k-points): 7 s on 4 vCPUs (AMD EPYC).", "Our DFT code, r²SCAN DFPT Γ-point phonons, permittivity and Born charges with their ground state (12 atoms, 75 k-points, further k-points of its own for the field's response): 28 s on 16 vCPUs (AMD EPYC).", "pydefect, finite-size charge corrections, 12 runs: 2 to 3 s each on 4 vCPUs, summing to 31 s.", "Its runs, timed or not, include those on the perfect crystal, and the semilocal search for the defect's structures."]}}